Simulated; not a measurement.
{"formula": "Sr4As2O", "space_group": "I4/mmm", "property": "relaxed structure and formation energy", "method": {"name": "r²SCAN+rVV10", "program": "dft", "known_error": "On compounds with a large volume per atom in our tests, it missed measured formation enthalpies by 0.06 eV per atom and volumes by 1.7% on average. Its competing phases and elements may have used any of our builds. Put on one zero, their energies agreed within 0.13 meV per atom in nine of ten, but about one magnetic run in fifty ended in another state."}, "notes": ["A learned potential took the relaxation's first steps, and DFT finished it. No distortion of lower symmetry was looked for, except any that an order of spins or orbitals brings, so the crystal may be unstable against one.", "The hull is built from a list of measured and predicted phases of these elements, in the same method. Most of those were relaxed by a learned potential and then loosely by DFT, which in a few left the potential's cell as it was.", "A label such as Sr1 counts that element's sites, in the structure's order.", "The formation energy is relative to fcc Sr (ferromagnetic in r²SCAN+rVV10, unlike the real metal; the moments lower that metal by about 8 meV per Sr atom), grey As and O₂ molecules.", "Our list of phases has no other structure of this formula, so none was compared.", "The gap in r²SCAN+rVV10 is typically 20 to 30% too narrow, by our tests."], "values": {"formation_energy_eV_per_atom": -1.882, "energy_above_hull_meV_per_atom": 0, "cohesive_energy_eV_per_atom": 4.27, "band_gap_eV": 1.51, "gap_is_direct": false, "least_direct_gap_eV": 1.58, "density_g_per_cm3": 4.52, "volume_Å3_per_atom": 27.1, "magnetic_order": "none", "dimensions_of_bonding": 3, "is_polar": false, "nearest_neighbours_Å": {"Sr–O": 2.41, "Sr–As": 3.11}, "neighbours": {"Sr1": "2 O at 2.41 Å (180° apart) and 4 As at 3.28 Å [SrO₂As₄ octahedron, angles 85 to 95°]", "Sr2": "1 O at 2.82 Å and 5 As (1 at 3.11 and 4 at 3.47 Å) [SrOAs₅ octahedron, uneven bonds, angles 80 to 100°]", "As": "9 Sr (1 at 3.11, 4 at 3.28 and 4 at 3.47 Å)", "O": "6 Sr (4 at 2.41 and 2 at 2.82 Å)"}, "shortest_distances_of_other_pairs_Å": {"Sr–Sr": 3.41}, "lowest_mixture_of_other_formulas": [{"formula": "Sr3As2", "space_group": "Pnma", "share_of_atoms": 0.714, "formation_energy_eV_per_atom": -1.357, "structure_is_by_analogy": true}, {"formula": "SrO", "space_group": "Fm-3m", "share_of_atoms": 0.286, "formation_energy_eV_per_atom": -3.043, "structure_is_from": "the Materials Project"}], "energy_above_that_mixture_meV_per_atom": -44}, "structure": {"cell": {"a": 4.827, "c": 16.284}, "sites": [["Sr", "4c", 0, 0.5, 0], ["Sr", "4e", 0, 0, 0.1731], ["As", "4e", 0, 0, 0.364], ["O", "2a", 0, 0, 0]], "relaxed_in": "r²SCAN+rVV10", "before_relaxation": {"source": "a calculated one from the Materials Project", "space_group": "I4/mmm", "cell": {"a": 4.858, "c": 16.349}, "sites": [["Sr", "4c", 0, 0.5, 0], ["Sr", "4e", 0, 0, 0.1733], ["As", "4e", 0, 0, 0.3642], ["O", "2a", 0, 0, 0]]}}, "notes_on_the_results": {"notes": ["Through its 4 As and 2 O, Sr1 shares faces with 8 Sr, edges with 2 Sr, and corners with 14 Sr (Sr–O/As–Sr 129 to 180°). Through its 5 As and 1 O, Sr2 shares faces with 4 Sr, edges with 8 Sr, and corners with 17 Sr (Sr–O/As–Sr 129 to 180°).", "The relaxed crystal is itself among the listed phases, one from the Materials Project, and the Materials Project or the COD lists a sample in its space group.", "No moments survive from a start with parallel spins.", "The band gap is indirect, from Γ to the zone-boundary point k = (0, 0, 1). The least direct gap lies at the zone-boundary point k = (0, 0, 1). Here k is in the reciprocal axes of the conventional cell."]}, "run_times": {"relaxation_and_ground_state": ["r²SCAN+rVV10 single point, 2 runs (7 atoms): 9 s (243 k-points) and 10 s (75 k-points, spin-polarised) on 4 vCPUs (AMD EPYC).", "r²SCAN+rVV10 relaxation (7 atoms, 75 k-points, 5 steps): 11 s on 4 vCPUs (AMD EPYC).", "r²SCAN+rVV10 single point with band energies, 2 runs (7 atoms, 75 k-points): 9 s (bands at 6 k-points) and 13 s (bands at 39 k-points) on 4 vCPUs (AMD EPYC).", "Together these used 3.5 vCPU-minutes."]}}